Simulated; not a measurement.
{"formula": "NbPdZn2", "space_group": "P4/mmm", "property": "Bader charges", "method": {"name": "r²SCAN, with Bader's analysis of the density", "program": "our DFT code", "known_error": "In our tests on over 100 crystals, our DFT code's and VASP's mean charges of an element differed by 0.01 e in the median, and by about 0.3 e at most, in perchlorates, where our DFT code's match a calculation with all the electrons."}, "notes": ["A Bader charge is not an oxidation state: in a salt it's usually smaller, and in an alloy it also counts how the atoms share the space.", "Our own script averages the atoms' charges, and gives any maximum of the density on a bond between two like atoms of a non-metal or metalloid to those atoms.", "Electrons between the atoms, as in an electride, count as an atom's unless the density has a maximum there."], "structure": {"cell": {"a": 2.913, "c": 7.033}, "sites": [["Nb", "1a", 0, 0, 0], ["Pd", "1b", 0, 0, 0.5], ["Zn", "2h", 0.5, 0.5, 0.2701]], "relaxed_in": "r²SCAN", "starting_structure": "a calculated one from the Alexandria database"}, "values": {"mean_charges_e": {"Nb": 0.6, "Pd": -0.52, "Zn": -0.04}, "mean_basin_volumes_Å3": {"Nb": 16.4, "Pd": 16.8, "Zn": 13.2}}, "ground_state": {"method": "r²SCAN", "program": "our DFT code", "energy_above_hull_meV_per_atom": 84, "magnetic_order": "none"}, "run_times": {"this_property": ["Our DFT code, r²SCAN single point with Bader charges (4 atoms, 3,468 k-points): 27 s on 4 vCPUs (Intel Xeon)."]}}